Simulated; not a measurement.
{"title": "A matched pair for the selective deposition of HfO₂: Hf(NO₃)₄, with no inhibitor, on Cu(111) and on Al₂O₃", "precursor": "Hf(NO₃)₄ [tetrakis(nitrato)hafnium]", "series": ["Selective deposition: each precursor, with no inhibitor, on two surfaces. The first is bare Cu(111), and the second is amorphous Al₂O₃ with 7.2 OH per nm²", "Selective deposition: Hf(NO₃)₄ [tetrakis(nitrato)hafnium], with no inhibitor, on two surfaces. The first is bare Cu(111), and the second is each member in turn"], "method": "Plane-wave PAW DFT, on periodic slabs. Learned potentials quenched any glass and proposed the poses and paths, and r²SCAN+rVV10 refined the lowest, so it gives the structures, bond lengths and charges. The other functionals' energies are single points on those structures, with hybrids only where the slab has a gap. A lower pose or path may exist, and only a few sorts of first reaction were searched.", "known_errors": "Such calculations failed our test of whether they predict a measured selectivity. A kinetic rule, which we fixed beforehand, turned their energies into a call of growth on one surface, on the other, or with no selectivity. It was right for 22 of 50 published cases (44%), where always saying “no selectivity” is right for 25. Of the 25 selective cases it got 6 and had 3 backwards, and it called 9 of the other 25 selective. Where all the functionals agreed it was right for 19 of 38. On 24 further cases it got 11, as does that same guess. This tests the slabs, the energies and that rule together, and says nothing of any one energy's accuracy. The simpler comparisons of rates that are given here weren't tested themselves, and neither they nor the methods' agreement should be read as a forecast of whether or where a film grows. Each surface is one small, ideal patch, which is taken to stay as it is. A rate is that of the most reactive site that was found, however scarce, so a face with few such sites can seem as reactive as one with many. Steps, grain boundaries, dirt, later reactions, the precursor's decomposition in the gas and the growth of nuclei are left out, so a ratio of first steps' rates isn't a film's selectivity. This method's transition states missed our check against measurements: r²SCAN+rVV10 put 18 of 19, mostly of small molecules on silicon and metals, lower against the gas than experiments do, and was off by 0.38 eV on average (76% of their mean size, or 3.7 decades in a rate at 250 °C), and rev-vdW-DF2 by 0.30 eV (59%). A second check judged r²SCAN+rVV10's mean errors by pass marks that we fixed beforehand. Its measurements are mostly of small molecules, and its desorptions mostly of weakly bound ones, near 200 K. The 55 free-energy barriers to desorption from metals were 22% off, mostly too high, which passes, but is no better than guessing one value for all (rev-vdW-DF2 was 30% off, mostly too low, and misses). Without Au and Ag r²SCAN+rVV10's error is 32%, which would miss. The 31 on bare oxides and graphite were 18% off, which passes (rev-vdW-DF2 was 29% off, and misses). The 20 prefactors of desorption were 1.5 decades off, mostly too high, which only just passes, but is no better than guessing one value for all. The 16 free-energy barriers to a first reaction on metals were 26% off, mostly too low, which misses (rev-vdW-DF2 was 26% off, mostly too low, and misses). The 14 free-energy barriers to a layer's decomposition on metals were 51% off, mostly too high, which misses, and is no better than guessing one value for all (rev-vdW-DF2 was 50% off, and misses). The worst was four times too high, in a perfect layer that left its fragments no free site, and 3 more layers gave no value. The 10 chances that a precursor reacts at a collision were 4.2 decades off, too high in 8, which misses, and is no better than guessing one value for all (rev-vdW-DF2 was 4.0 decades off, too high in 8, and misses). About half of those references are our estimates from the dose that saturates a face, whereas the calculation is for its best site. The 12 chances that H₂ or CH₄ reacts at a collision with a metal were 1.6 decades off, too high in 12, which passes (rev-vdW-DF2 was 1.0 decades off, too high in 10, and passes). The 43 full layers' densities were 27% off, which misses. On metals the outcome was right for 42 of 43 molecules that react on heating, and 18 of 27 that leave whole, which misses. Another 5 of its slowest cases hadn't ended. No rate was checked for a precursor of Mo, Ru or Hf, on a native oxide, or for any precursor on a layer. The Al₂O₃ slab isn't in its lowest form. The values here count from the slab as it was prepared, unless they say otherwise.", "definitions": "Energies are electronic ones, in eV, with no zero-point term. A binding energy, a top and a reaction energy count from the surface and the molecule apart, and are negative where they lie lower. A reaction's top is its highest saddle, or what stands in for one, and its products may lie higher still. Its barrier is that top above the whole molecule's bound state, as it's given. No barrier was searched between that state and the gas or a path's start, so the desorption barrier is taken as the binding's size. A reaction's values are those of the site where its path was followed, and its product may lie lower at another. A table of the fastest reaction's rates takes each method's own fastest at each temperature. A star marks what is bound to the surface, and ·H a molecule or ligand that has taken up a hydrogen.", "rates": {"about": "Rates are by transition-state theory, from each named method's energies on r²SCAN+rVV10's structures, with a value for each temperature. The spread is the range of the methods' logarithms. rev-vdW-DF2 and optB88-vdW are close kin, so their agreement shows little. Gases are ideal, with their translation, rigid rotation, symmetry number and spin. Calculated vibrations are r²SCAN+rVV10's harmonic ones, of the whole molecule and of the surface's light atoms that it engages. A small imaginary one counts as real, and any under 50 cm⁻¹ is raised to that. Estimated vibrations come from a rule of ours, which turns a gas's rigid motions into soft vibrations and is fitted to calculated ones, so their prefactors are only typical ones. On 919 calculated states, most of them outside that fit, it misses the free energy's thermal part by 12% on average (about 13-fold in a rate at 280 °C), and by far more with bulky ligands, so it's shifted to match a like calculated state where there is one. Every site is taken to cover 0.2 nm², to match the calculated one, to ignore its neighbours and to trap each molecule that strikes it while it's empty. Desorption follows from that by detailed balance. “At once” marks a constant over kT/h, about 10¹³ s⁻¹, where this theory fails and no spread is given. A reaction's rate is how fast an unreacted site is converted for good, if that were its only reaction. A product can fall back until its by-product leaves, or until a further step uses it up, which is assumed to take a second. Only the time that a site spends unreacted is counted, so a rate can exceed that step's. A reaction with no barrier, whose product lies below the bound molecule, is taken straight from the gas, with no wait as that molecule, so its rate is an upper limit. The rate includes the wait for a molecule, so it can't exceed the collisions, and methods that all reach that limit may still differ on the barrier. Tunnelling, other conformers and a weakly bound molecule's free gliding are left out, so the spread isn't the whole error. These are single steps on an ideal face, and not rates of growth.", "celsius": [150, 250, 350], "pressures_Pa": {"precursor": 10}}, "surfaces": {"Cu(111)": {"is": "bare Cu(111)", "work_function_eV": {"r²SCAN+rVV10": 4.93}}, "Al₂O₃": {"is": "amorphous Al₂O₃ with 7.2 OH per nm²", "note": "This is one patch of 1.1 nm² of one glass, whose sites differ from each other and from other patches'.", "slab's_band_edges_from_the_vacuum_eV": {"r²SCAN+rVV10": {"highest_filled": -6.72, "lowest_empty": -2.14}, "HSE06-D3(BJ)": {"highest_filled": -7.6, "lowest_empty": -1.92}}}}, "precursor_on_the_clean_surfaces": {"Cu(111)": {"cell": "0.88 nm², 64 atoms before the gas, 4×4 k-points and 540 eV", "doubts": ["Some of these results are doubtful; see the notes after them."], "whole_molecule": {"held_by": "5 bonds between its O and the face's Cu", "shortest_distances_Å": {"its O to the face's Cu": 1.96}, "its_most_stretched_bond": "N–O, by 22%", "bader_charge_of_the_bound_molecule_e": -1.46, "binding_energy_eV": {"r²SCAN+rVV10": -1.46, "rev-vdW-DF2": -0.7, "optB88-vdW": -1.02, "spread": "0.76 eV (52%)"}, "vibrations": "calculated", "desorption": {"log10_prefactor_per_second_at_250_C": 18.3, "log10_rate_constant_per_second": {"r²SCAN+rVV10": [1.0, 4.4, 6.6], "rev-vdW-DF2": [10.1, 11.7, 12.8], "optB88-vdW": [6.3, 8.6, 10.2], "spread": [9.1, 7.3, 6.2]}}}, "fastest_reaction_by_r²SCAN+rVV10_at_250_C": {"equation": "Hf(NO₃)₄ → HfN₄O₁₂*, with its ring open", "doubts": ["Some of these results are doubtful; see the notes after them."], "sort": "scission of its N–O bond", "bader_charge_of_the_gas's_atoms_at_its_end_e": -1.49, "reaction_energy_eV": {"r²SCAN+rVV10": -3.5, "rev-vdW-DF2": -2.69, "optB88-vdW": -3.04, "spread": "0.81 eV (23%)"}, "vibrations": "calculated", "notes_on_the_results": {"doubts": ["No barrier was found on the path to its product, so its rate is an upper limit.", "Its reaction energy is that of a lower form of the product, to which no way was calculated."]}}, "log10_rate_of_the_fastest_reaction_per_site_per_second": {"r²SCAN+rVV10": [4.1, 4.0, 4.0], "rev-vdW-DF2": [4.1, 4.0, 4.0], "optB88-vdW": [4.1, 4.0, 4.0], "spread": [0.0, 0.0, 0.0]}, "notes_on_the_results": {"doubts": ["The bound molecule has a bond far longer than in the gas (N–O, by 22%), so it's only loosely called whole."]}}, "Al₂O₃": {"cell": "1.11 nm², 111 atoms before the gas, 1×1 k-points and 540 eV", "doubts": ["Some of these results are doubtful; see the notes after them."], "whole_molecule": {"held_by": "1 bond between its Hf and the face's O and 3 hydrogen bonds between its O and the face's H", "shortest_distances_Å": {"its Hf to the face's O": 2.13, "its O to the face's H": 2.16}, "its_most_stretched_bond": "Hf–O, by 5%", "bader_charge_of_the_bound_molecule_e": -0.16, "binding_energy_eV": {"r²SCAN+rVV10": -2.38, "rev-vdW-DF2": -2.0, "optB88-vdW": -2.33, "HSE06-D3(BJ)": -2.3, "ωB97M-V": -2.39, "spread": "0.39 eV (16%)"}, "vibrations": "calculated", "desorption": {"log10_prefactor_per_second_at_250_C": 19.9, "log10_rate_constant_per_second": {"r²SCAN+rVV10": [-6.5, -1.5, 2.0], "rev-vdW-DF2": [-2.0, 2.2, 5.0], "optB88-vdW": [-5.9, -1.0, 2.4], "HSE06-D3(BJ)": [-5.6, -0.7, 2.6], "ωB97M-V": [-6.7, -1.6, 1.8], "spread": [4.7, 3.8, 3.2]}}}, "fastest_reaction_by_r²SCAN+rVV10_at_250_C": {"equation": "O–H* + Hf(NO₃)₄ → O–Hf(NO₃)₃* + HNO₃", "sort": "exchange of its NO₃ with the face's O–H", "lengths_at_its_top_Å": {"O–H, parting": 1.85, "H–O, forming": 1.0, "Hf–O, forming": 1.9}, "barrier_eV": {"r²SCAN+rVV10": 1.1, "rev-vdW-DF2": 0.99, "optB88-vdW": 0.96, "HSE06-D3(BJ)": 1.08, "ωB97M-V": 1.11, "spread": "0.15 eV (14%)"}, "reaction_energy_with_the_by_product_in_the_gas_eV": {"r²SCAN+rVV10": -0.69, "rev-vdW-DF2": -0.58, "optB88-vdW": -0.8, "HSE06-D3(BJ)": -0.79, "ωB97M-V": -0.69, "spread": "0.22 eV (32%)"}, "desorption_barrier_of_the_by_product_eV": {"r²SCAN+rVV10": 1.02, "rev-vdW-DF2": 0.86, "optB88-vdW": 0.97, "HSE06-D3(BJ)": 0.84, "ωB97M-V": 1.01, "spread": "0.18 eV (18%)"}, "vibrations": "calculated", "log10_prefactor_per_second_at_250_C": 13.0}, "log10_rate_of_the_fastest_reaction_per_site_per_second": {"r²SCAN+rVV10": [-0.7, 2.4, 3.8], "rev-vdW-DF2": [1.4, 3.5, 3.7], "optB88-vdW": [1.1, 3.6, 4.0], "HSE06-D3(BJ)": [0.3, 2.7, 3.9], "ωB97M-V": [-0.9, 2.3, 3.8], "spread": [2.3, 1.3, 0.3]}, "other_reactions": [{"equation": "Hf(NO₃)₄ → Hf(NO₃)₃* + NO₃*", "doubts": ["Some of these results are doubtful; see the notes after them."], "r²SCAN+rVV10": {"reaction_energy_eV": -1.85}, "notes_on_the_results": {"doubts": ["At 250 °C its product mostly falls back.", "A path with a saddle 1.42 eV lower was passed over, for its poorer product or its other stages.", "Its reaction energy is that of a lower form of the product, to which no way was calculated."]}}], "notes_on_the_results": {"doubts": ["One of the face's protons moved to, or well towards, another atom under the bound molecule. The binding includes that, and no barrier to it was searched for."]}}}, "comparison": {"about": "These are calculated steps on ideal slabs, and no forecast of whether or where a film grows, even where the methods agree. A rule that we built on such steps called 22 of 50 published cases of selective deposition rightly (44%), where always saying “no selectivity” gets 25. What follows comes from the same states as the rates above. The precursor's uptake is how often an empty site gains it for at least a second. Where the bound molecule stays that long, every collision is assumed to count, less any that a calculated saddle before that state turns back. Otherwise it's the collisions times the chance of its likeliest reaction that leaves its central atom there. It has a range where a product can fall back or carry that atom off, or where the whole molecule, if it ignored its neighbours, would fill most sites but leaves within a second, as the further step that uses that state up takes a second or no time. Where r²SCAN+rVV10 has a by-product leave within that second, its calculated exit is the further step, and gives no range.", "log10_of_the_precursor's_uptake_on_Cu(111)_over_that_on_Al₂O₃": {"r²SCAN+rVV10": [0.0, 0.0, 0.0], "rev-vdW-DF2": [0.0, 0.0, 0.3], "optB88-vdW": [0.0, 0.0, 0.0], "spread": [0.0, 0.0, 0.3]}, "at_250_C": "By r²SCAN+rVV10, on Cu(111) the precursor is taken up by reacting (Hf(NO₃)₄ → HfN₄O₁₂*, with its ring open), at about 10^4 s⁻¹. On Cu(111) DFT didn't search for a barrier on the way to that path's start, so the rate may be too high. On Al₂O₃ the precursor binds by 2.4 eV and stays, and is assumed to be taken up at every collision, which is an upper limit, as any barrier on its way in is left out. Its calculated uptake is within tenfold on the two by all 3 methods. It's over 1 s⁻¹ on both by all 3 methods."}, "run_times": {"about": "Measured hours of all the calculations that this pair draws on, most of which other records share. A card is a GPU.", "programs": ["dft", "dft", "PET-MAD-S 1.6.0", "dft-python", "simple-dftd3 1.7"], "r²SCAN+rVV10": {"core_hours": 327.13}, "rev-vdW-DF2": {"core_hours": 18.63}, "optB88-vdW": {"core_hours": 13.38}, "HSE06-D3(BJ)": {"core_hours": 9.67, "card_hours": 0.01}, "ωB97M-V": {"core_hours": 53.8, "card_hours": 0.01}, "searches, and other runs": {"core_hours": 324.61, "card_hours": 0.14}}}